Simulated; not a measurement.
{"subject": "Si₃Ge with C on 3.12% of the Ge sites (3.8×10²⁰ cm⁻³)", "series": ["Dopants on 3.12% of the Ge sites of Si₃Ge (3.8×10²⁰ cm⁻³)", "C on Ge in Si₃Ge"], "host": {"name": "Si₃Ge", "space_group": "P-4m2", "conventional_vectors_ang": {"a": [0.0, -3.886, 0.0], "b": [3.886, 0.0, 0.0], "c": [0.0, 0.0, 5.493]}, "about": "Its lattice was relaxed beforehand in our DFT code, with r²SCAN. It's an ordered model of an alloy whose real crystals are usually disordered.", "conduction_edge_at": "M", "valence_edge_at": "Γ"}, "cell": {"about": "One neutral dopant in a periodic cell with the undoped lattice, so the dopants form an ordered array, all of them substitutional, with no pairs, clusters or compensating defects. It doesn't show whether so much can be dissolved, or how much of it would be active in a real sample. In particular, one neutral dopant can't form a negative DX centre by taking another's electron.", "formula": "Ge31Si96C", "nearest_dopants_apart_ang": 15.5, "vectors_ang": [[7.771, 7.771, 10.985], [7.771, -7.771, -10.985], [-7.771, 7.771, -10.985]]}, "structure": {"method": "r²SCAN in VASP 6.6.1 (our patched build), on a k-mesh of 3×3×3, through Γ, with our own optimiser. PBEsol first relaxed 6 starts with no symmetry in a cell of 64 atoms: the dopant on its site, with its neighbours moved out or in, with a bond broken in either of two ways, and shaken. r²SCAN then relaxed the lowest few there, each with the symmetry that it nearly had, and the best once more with no symmetry and a bond stretched. The lowest, and up to three others that might be lower at this concentration, were then relaxed in this cell. A form with less symmetry is taken only if it's lower by about 0.03 eV. In r²SCAN, a dopant whose valence differs from the replaced atom's began with a moment, and unless one is given lost it, or was lower without it. A hybrid's own relaxation, which wasn't run, might trap a carrier that this leaves free.", "site": "Ge site, beside 4 Si", "point_group": "-42m", "keeps_the_site's_symmetry": true, "dopant's_move_ang": 0.0, "bonds_ang": ["Si 2.030", "Si 2.030", "Si 2.030", "Si 2.030"], "the_replaced_atom's_bonds_ang": ["Si 2.396", "Si 2.396", "Si 2.396", "Si 2.396"], "atoms_near_the_dopant_ang": ["C 0.000 0.000 0.000", "Si 0.000 1.648 1.186", "Si 1.648 0.000 -1.186", "Si -1.648 0.000 -1.186", "Si 0.000 -1.648 1.186", "Si 1.900 1.888 2.674", "Si 1.888 1.900 -2.674", "Si -1.888 -1.900 -2.674", "Si -1.900 -1.888 2.674", "Si -1.888 1.900 -2.674", "Si 1.900 -1.888 2.674", "Si 1.888 -1.900 -2.674", "Si -1.900 1.888 2.674", "Ge 0.000 3.792 -0.005", "Ge 3.792 0.000 0.005", "Ge 0.000 -3.792 -0.005", "Ge -3.792 0.000 0.005"]}, "lattice_strain": {"method": "r²SCAN in VASP 6.6.1 (our patched build): the doped cell's stress, less the undoped cell's and corrected for the plane waves' cutoff and the forces left on its atoms, over the host's stiffness. This is the strain that would free the cell, to first order, averaged over the dopant's orientations. It includes the free carriers' own effect. The bands below are at the undoped lattice, and the gap's further change is the undoped host's under this strain, in r²SCAN.", "known_error": "Against measured lattices, for 17 dopants in Si, Ge, diamond, GaAs, GaSb and two oxides, the median error in the strain over the dopants' density was 0.25 Å³, or 9%, with every sign right, which passed our check. In those oxides, Nb's in SrTiO₃ was 1% too large, and Sn's in In₂O₃ 37% too small. It has no layered host.", "mean_linear_strain_percent": -0.34, "by_axis_percent": {"across c": -0.333, "along c": -0.352}, "linear_strain_over_the_dopants'_density_ang3": -9.01, "gap's_further_change_eV": -0.019}, "bands": {"method": "Each method is a self-consistent run in VASP 6.6.1 (our patched build) on the structure above, with a Gaussian smearing of 0.08 eV and no spin–orbit coupling. Our own script unfolds its orbitals by projecting them on the host's Bloch states. A doped cell's band edge is where most of the weight of the host's edge state has gone, so the dopant's own states may lie in the gap beyond it. Where the dopant splits degenerate states, an edge or valley is the mean of those that fold onto one k-point of the cell. Changes are from the same cell with no dopant, and an edge's own shift is against the mean potential at the cores of the host's atoms beyond the dopant's neighbours. A share on an atom is that of the weight within all the atoms' spheres. Carriers count as free where over half of their orbital (or 35%, if that gives a whole number of them) lies on the host's few states nearest the edge, or nearly all on its nearest dozen, and the edge itself holds some. Two filled orbitals that share one such state evenly count as one. The plane waves reach 430 eV, with the PAW files C_GW, Ge_GW and Si_GW. The array folds host states near the conduction edge onto each other, and the dopant's self-consistent potential mixes them. The scattering potential is the root-mean-square matrix element between those that first become nearly level, about 0.21 eV from the edge and 0.57 Å⁻¹ apart, times the cell's volume. Where a second band is nearly level at the same wavevector, the mean includes the element with it too, which may be zero by symmetry. In the Born approximation the rate of scattering between them goes as its square. It isn't a mobility, and says nothing of scattering between other states. It's left out where the dopant mixes them strongly with further levels.", "known_error": "For 11 isovalent dopants in tetrahedral hosts and In₂O₃, HSE06's change of gap, with the lattice free, always had the measured sign, and a median error of 0.02 eV, or 18% (15 to 34% in the meta-GGAs). It missed our check on the differences between one host's dopants. In our tests on F in ZnO and Al in Si, a cutoff of 620 eV with finer grids moved the meta-GGAs' change of gap, Fermi level and mass by at most 1%. For Al in 54 atoms of Si, a finer k-mesh moved HSE06's by 3%, 1% and under 1%. The array's shape matters. For 147 dopants in two shapes of cell, scaled to one concentration, r²SCAN's change of gap differed by a median of 0.012 eV (28% of it), and for one in ten by over 0.04 eV, or more than its own size.", "r²SCAN, a meta-GGA": {"k_mesh": "4×4×4, shifted off Γ", "spin": "It was run without spin.", "outcome": "It gives no free carriers.", "undoped_gap_eV": 0.553, "gap_change_eV": -0.012, "conduction_edge": {"shift_eV": -0.019, "weight_kept_percent": 91, "on_the_dopant_percent": 3.2}, "valence_edge": {"shift_eV": -0.006, "weight_kept_percent": 98, "on_the_dopant_percent": 0.5}, "gap_between_the_cell's_filled_and_empty_bands_at_the_k_points_run_eV": 0.54, "next_valleys": [{"band": "conduction", "at": "0.33 of the way from Γ to Z", "from_the_edge_when_undoped_eV": 0.189, "change_eV": 0.003}], "conduction_band_at_the_level_that_one_electron_for_each_dopant_would_reach": {"slope_over_the_undoped_band's": 0.98, "at_each_pair_of_k_points": [0.98, 0.98], "with_only_the_seven_nearest_put_down_to_the_array": 0.98, "with_the_array's_own_slowing": 0.95, "weight_kept_percent": 91, "on_the_dopant_percent": 2.5, "mostly_in_its_shell": "s", "on_the_replaced_atom_when_undoped_percent": 1.3}, "scattering_potential_for_electrons_eV_ang3": 22.0}, "TASK, a meta-GGA made for band gaps": {"k_mesh": "4×4×4, shifted off Γ", "spin": "It was run without spin.", "outcome": "It gives no free carriers.", "undoped_gap_eV": 0.756, "gap_change_eV": -0.008, "conduction_edge": {"shift_eV": -0.015, "weight_kept_percent": 93, "on_the_dopant_percent": 2.6}, "valence_edge": {"shift_eV": -0.007, "weight_kept_percent": 98, "on_the_dopant_percent": 0.6}, "gap_between_the_cell's_filled_and_empty_bands_at_the_k_points_run_eV": 0.749, "next_valleys": [{"band": "conduction", "at": "0.33 of the way from Γ to Z", "from_the_edge_when_undoped_eV": 0.254, "change_eV": -0.004}], "conduction_band_at_the_level_that_one_electron_for_each_dopant_would_reach": {"slope_over_the_undoped_band's": 0.98, "at_each_pair_of_k_points": [0.98, 0.98], "with_only_the_seven_nearest_put_down_to_the_array": 0.98, "with_the_array's_own_slowing": 0.95, "weight_kept_percent": 92, "on_the_dopant_percent": 2.4, "mostly_in_its_shell": "s", "on_the_replaced_atom_when_undoped_percent": 1.3}, "scattering_potential_for_electrons_eV_ang3": 31.0}, "LAK, a meta-GGA made for gaps and bonding": {"k_mesh": "4×4×4, shifted off Γ", "spin": "It was run without spin.", "outcome": "It gives no free carriers.", "undoped_gap_eV": 0.928, "gap_change_eV": -0.021, "conduction_edge": {"shift_eV": -0.026, "weight_kept_percent": 88, "on_the_dopant_percent": 3.9}, "valence_edge": {"shift_eV": -0.005, "weight_kept_percent": 98, "on_the_dopant_percent": 0.5}, "gap_between_the_cell's_filled_and_empty_bands_at_the_k_points_run_eV": 0.907, "next_valleys": [{"band": "conduction", "at": "0.33 of the way from Γ to Z", "from_the_edge_when_undoped_eV": 0.156, "change_eV": 0.012}], "conduction_band_at_the_level_that_one_electron_for_each_dopant_would_reach": {"slope_over_the_undoped_band's": 0.98, "at_each_pair_of_k_points": [0.98, 0.98], "with_only_the_seven_nearest_put_down_to_the_array": 0.98, "with_the_array's_own_slowing": 0.94, "weight_kept_percent": 89, "on_the_dopant_percent": 3.0, "mostly_in_its_shell": "s", "on_the_replaced_atom_when_undoped_percent": 1.3}, "scattering_potential_for_electrons_eV_ang3": 22.0}, "no_result": {"HSE06": "It wasn't run in this cell."}, "agreement": "The methods agree on the number of free carriers. At the undoped lattice the gap narrows in r²SCAN and LAK, and changes by no more than 0.01 eV in TASK."}, "run_times": ["PBEsol relaxation of a doped cell in VASP, 6 runs (64 atoms): 317 to 655 s each on 8 vCPUs (AMD EPYC, Intel Xeon).", "r²SCAN relaxation of a doped cell in VASP (64 atoms): 854 s on 16 vCPUs (AMD EPYC).", "r²SCAN relaxation of a doped cell in VASP, 2 runs (64 to 128 atoms): 1,621 to 1,880 s each on 32 vCPUs (AMD EPYC, Intel Xeon).", "r²SCAN stress of the doped cell in VASP (128 atoms): 4,279 s on 32 vCPUs (Intel Xeon).", "r²SCAN stress of the undoped cell in VASP (128 atoms): 2,623 s on 32 vCPUs (AMD EPYC).", "r²SCAN bands of the doped cell in VASP (128 atoms): 3,571 s on 32 vCPUs (AMD EPYC).", "r²SCAN bands of the undoped cell in VASP (128 atoms): 1,735 s on 32 vCPUs (AMD EPYC).", "TASK bands of the doped cell in VASP (128 atoms): 1,702 s on 32 vCPUs (AMD EPYC).", "TASK bands of the undoped cell in VASP (128 atoms): 2,255 s on 32 vCPUs (AMD EPYC).", "LAK bands of the doped cell in VASP (128 atoms): 2,137 s on 32 vCPUs (AMD EPYC).", "LAK bands of the undoped cell in VASP (128 atoms): 2,212 s on 32 vCPUs (AMD EPYC)."]}